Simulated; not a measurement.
{"formula": "Ca3RhBi3", "space_group": "C2/m", "property": "Bader charges", "method": {"name": "r²SCAN+rVV10, with Bader's analysis of the density", "program": "our DFT code", "known_error": "In our tests on over 100 crystals, our DFT code's and VASP's mean charges of an element differed by 0.01 e in the median, and by about 0.3 e at most, in perchlorates, where our DFT code's match a calculation with all the electrons."}, "notes": ["Sites are numbered by element in the order of the structure's list, and are given only where an element's atoms differ by 0.05 e or more.", "A Bader charge is not an oxidation state: in a salt it's usually smaller, and in an alloy it also counts how the atoms share the space.", "Our own script averages the atoms' charges, and gives any maximum of the density on a bond between two like atoms of a non-metal or metalloid to those atoms.", "Electrons between the atoms, as in an electride, count as an atom's unless the density has a maximum there.", "The values leave out spin–orbit coupling."], "values": {"mean_charges_e": {"Ca": 1.37, "Rh": -1.01, "Bi": -1.03}, "charges_of_unlike_sites_e": {"Bi1": -1.38, "Bi2": -0.45, "Bi3": -1.26}, "mean_basin_volumes_Å3": {"Ca": 15.4, "Rh": 26.9, "Bi": 40.9}}, "structure": {"cell": {"a": 11.682, "b": 4.562, "c": 15.276, "beta": 105.69}, "sites": [["Ca", "4i", 0.039, 0, 0.3881], ["Ca", "4i", 0.0615, 0, 0.9107], ["Ca", "4i", 0.2586, 0, 0.2358], ["Rh", "4i", 0.2542, 0, 0.6072], ["Bi", "4i", 0.3356, 0, 0.9262], ["Bi", "4i", 0.3534, 0, 0.4584], ["Bi", "4i", 0.4482, 0, 0.7556]], "relaxed_in": "r²SCAN+rVV10", "starting_structure": "a calculated one from the Alexandria database"}, "ground_state": {"method": "r²SCAN+rVV10", "program": "our DFT code", "energy_above_hull_meV_per_atom": 88, "magnetic_order": "none"}, "run_times": {"this_property": ["Our DFT code, r²SCAN+rVV10 single point with Bader charges (14 atoms, 288 k-points): 42 s on 16 vCPUs (Intel Xeon)."]}}